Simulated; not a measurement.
{"formula": "K2AgF4", "space_group": "Cmce", "property": "phonon spectrum", "method": {"name": "harmonic phonons by finite displacements in r²SCAN", "program": "Our DFT code for the forces and phonopy 4.13 for the interpolation, with our own scripts for the force constants and sums", "known_error": "In our tests of r²SCAN, 11 of 136 crystals with a measured structure had an imaginary mode, and in 7 crystals whose lowest mode was at 20i to 73i cm⁻¹, VASP's lay within 9 cm⁻¹ of it."}, "notes": ["The force constants are from frozen waves at 6 distinct wavevectors, on a superlattice that is at least 11 Å across.", "The electrons are smeared by 0.15 eV, which weakens any anomaly that comes from the Fermi surface.", "The zone's boundary is listed only where a wave doubles the cell.", "The k-points can move a metal's low modes far: in our tests a denser mesh raised one by half in one metal, and made a large imaginary one real in another.", "The spectrum is that of this magnetic state, and weak moments that the real metal lacks could hide an instability.", "The dispersion's lines are in the reciprocal axes of the conventional cell, and run from Γ up to the wave that doubles the primitive cell. A point with * is interpolated, which is least sure for the lowest branches, and can make a real mode imaginary.", "A negative frequency is an imaginary one.", "Wavevectors q are in the reciprocal axes of the conventional cell. After ≡ comes the shortest equivalent one.", "The remaining notes are on the crystal's structure and ground state.", "A real form can lie above another if it is made at high pressure or temperature. DFT can also misrank two forms, as r²SCAN puts rutile above anatase, and hcp Co above bcc.", "Without a U, r²SCAN can turn an insulating oxide or halide with moments into a metal.", "r²SCAN can give a metal moments that are too large, or that the real one lacks, and can choose the wrong order."], "caution": "Some of these results are doubtful; see the notes after them.", "values": {"has_imaginary_modes": true, "most_imaginary_frequency_cm-1": -413, "most_imaginary_at": "Γ", "highest_frequency_cm-1": 433, "optical_frequencies_at_gamma_cm-1": [-413, 13, 47, 62, 72, 81, 90, 92, 96, 98, 105, 115, 119, 125, 125, 128, 138, 139, 144, 151, 154, 167, 169, 173, 174, 175, 186, 192, 194, 197, 207, 225, 290, 294, 353, 382, 384, 404, 418], "frequencies_at_zone_boundary_cm-1": {"q = (1, 0, 0) ≡ (0, 1, 0)": [-412, -36, 36, 36, 37, 71, 75, 77, 82, 86, 88, 94, 97, 99, 108, 120, 121, 135, 136, 136, 144, 144, 148, 153, 155, 162, 164, 166, 173, 192, 199, 201, 204, 209, 224, 288, 289, 292, 385, 404, 418, 424], "q = (1, 0, 1/2) ≡ (0, 1, 1/2)": [21, 21, 45, 45, 65, 65, 84, 84, 87, 87, 92, 92, 103, 103, 117, 117, 124, 124, 136, 136, 150, 150, 159, 159, 163, 163, 173, 173, 181, 181, 212, 212, 223, 223, 287, 287, 322, 322, 377, 377, 402, 402], "q = (1/2, 1/2, 0)": [35, 35, 62, 62, 77, 77, 82, 82, 93, 93, 97, 97, 103, 103, 132, 132, 135, 135, 139, 139, 147, 147, 151, 151, 159, 159, 178, 178, 191, 191, 199, 199, 209, 209, 298, 298, 336, 336, 368, 368, 395, 395], "q = (0, 0, 1/2)": [43, 43, 43, 43, 49, 49, 72, 72, 79, 79, 87, 87, 107, 107, 120, 120, 122, 122, 146, 146, 160, 160, 164, 164, 165, 165, 168, 168, 181, 181, 199, 199, 218, 218, 320, 320, 322, 322, 378, 378, 384, 384], "q = (1/2, 1/2, 1/2)": [50, 50, 56, 56, 66, 66, 71, 71, 84, 84, 84, 84, 105, 105, 119, 119, 128, 128, 139, 139, 146, 146, 146, 146, 162, 162, 164, 164, 176, 176, 190, 190, 202, 202, 236, 236, 296, 296, 392, 392, 411, 411]}, "dispersion_cm-1": {"(ζ, 0, 0)": {"ζ = 0": [-413, 0, 0, 0, 13, 47, 62, 72, 81, 90, 92, 96, 98, 105, 115, 119, 125, 125, 128, 138, 139, 144, 151, 154, 167, 169, 173, 174, 175, 186, 192, 194, 197, 207, 225, 290, 294, 353, 382, 384, 404, 418], "ζ = 1/2*": [26, 43, 56, 70, 77, 78, 80, 84, 85, 88, 94, 95, 110, 115, 126, 133, 133, 139, 139, 141, 143, 149, 151, 153, 157, 166, 177, 180, 186, 193, 196, 204, 205, 206, 285, 316, 335, 336, 368, 369, 385, 401], "ζ = 1": [-412, -36, 36, 36, 37, 71, 75, 77, 82, 86, 88, 94, 97, 99, 108, 120, 121, 135, 136, 136, 144, 144, 148, 153, 155, 162, 164, 166, 173, 192, 199, 201, 204, 209, 224, 288, 289, 292, 385, 404, 418, 424]}, "(0, ζ, 0)": {"ζ = 0": [-413, 0, 0, 0, 13, 47, 62, 72, 81, 90, 92, 96, 98, 105, 115, 119, 125, 125, 128, 138, 139, 144, 151, 154, 167, 169, 173, 174, 175, 186, 192, 194, 197, 207, 225, 290, 294, 353, 382, 384, 404, 418], "ζ = 1/2*": [-412, -26, 23, 24, 41, 53, 67, 77, 83, 86, 92, 95, 97, 97, 114, 120, 120, 125, 132, 133, 144, 152, 154, 154, 155, 166, 167, 168, 175, 191, 191, 199, 201, 214, 222, 288, 292, 315, 385, 404, 410, 418], "ζ = 1": [-412, -36, 36, 36, 37, 71, 75, 77, 82, 86, 88, 94, 97, 99, 108, 120, 121, 135, 136, 136, 144, 144, 148, 153, 155, 162, 164, 166, 173, 192, 199, 201, 204, 209, 224, 288, 289, 292, 385, 404, 418, 424]}, "(0, 0, ζ)": {"ζ = 0": [-413, 0, 0, 0, 13, 47, 62, 72, 81, 90, 92, 96, 98, 105, 115, 119, 125, 125, 128, 138, 139, 144, 151, 154, 167, 169, 173, 174, 175, 186, 192, 194, 197, 207, 225, 290, 294, 353, 382, 384, 404, 418], "ζ = 1/4*": [-273, 23, 25, 43, 49, 52, 67, 68, 68, 88, 90, 95, 101, 105, 105, 110, 115, 131, 136, 142, 149, 152, 154, 158, 159, 167, 172, 172, 177, 185, 190, 197, 204, 205, 225, 301, 326, 341, 383, 385, 406, 410], "ζ = 1/2": [43, 43, 43, 43, 49, 49, 72, 72, 79, 79, 87, 87, 107, 107, 120, 120, 122, 122, 146, 146, 160, 160, 164, 164, 165, 165, 168, 168, 181, 181, 199, 199, 218, 218, 320, 320, 322, 322, 378, 378, 384, 384]}}, "density_of_states": {"bin_width_cm-1": 25, "percent_of_modes": [1, 5, 7, 15, 9, 13, 13, 9, 7, 2, 0, 3, 2, 1, 1, 5, 3, 1], "percent_imaginary": 1.9}, "mean_frequency_cm-1": null, "zero_point_energy_meV_per_atom": null, "vibrational_entropy_J_per_K_mol_atoms": null, "isochoric_heat_capacity_J_per_K_mol_atoms": null}, "structure": {"cell": {"a": 5.984, "b": 12.755, "c": 6.447}, "sites": [["K", "8f", 0, 0.1401, 0.4736], ["Ag", "4a", 0, 0, 0], ["F", "8e", 0.25, 0.48, 0.25], ["F", "8f", 0, 0.1642, 0.0634]], "relaxed_in": "r²SCAN", "starting_structure": "a measured one from the Crystallography Open Database"}, "ground_state": {"method": "r²SCAN", "program": "our DFT code", "energy_above_hull_meV_per_atom": 20, "magnetic_order": "ferromagnetic", "kind_of_order_is_decided_in_this_method": false}, "notes_on_the_results": {"notes": ["The imaginary modes weren't calculated again with more k-points, although too few can make one where the bands are steep.", "There are imaginary modes at 2 of the 6 wavevectors that were calculated. The lowest calculated mode is 413i cm⁻¹ at Γ. It has 100% of its kinetic energy on F. F moves furthest. So in r²SCAN the crystal would distort at 0 K, but that functional can invent such a mode in a magnetic metal. In our test it gave a stable ferromagnet (hcp Co) a mode of about 250i cm⁻¹ in two codes, where PBEsol has a real one at 266 cm⁻¹.", "The sums over the modes don't count as values, since they need every mode to be real. With every imaginary mode, which is 1.9% of all, taken as a real one of the same size, the sums over the zone give a mean frequency of 168 cm⁻¹, a zero-point energy of 31.2 meV per atom, and at 298 K an entropy of 35.8 and a heat capacity of 23.3 J/(K·mol of atoms).", "It's calculated as a metal, without LO–TO splitting, so if the real crystal has a gap, the top of each band of modes may be too low.", "The forces are those of its calculated ferromagnetic order at 0 K.", "The remaining notes are on the crystal's structure and ground state.", "The crystal lies 20 meV per atom above another structure of this formula, one from the Materials Project in space group P2_1/c.", "The magnetic order is undecided, since the lowest states are too close to rank with confidence."]}, "run_times": {"this_property": ["Our DFT code, r²SCAN single point, 62 runs (spin-polarised): from 12 s (14 atoms, 192 k-points) to 87 s (28 atoms, 96 k-points) on 16 vCPUs, summing to 53 min.", "phonopy, phonon spectrum and thermal properties from given force constants (14 atoms): 3 s on 4 vCPUs (AMD EPYC).", "phonopy, phonon density of states from given force constants (14 atoms): 2 s on 4 vCPUs (AMD EPYC).", "phonopy, phonon dispersion from given force constants (14 atoms): 2 s on 4 vCPUs (AMD EPYC).", "Together these used 14 vCPU-hours."]}}